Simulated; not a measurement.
{"formula": "Rb2NaIrH6", "space_group": "Fm-3m", "property": "refractive index and optical absorption", "method": {"name": "r²SCAN by independent particles, moved to HSE06's gap, without excitons, local fields, phonons or spin–orbit coupling", "program": "dft", "known_error": "In our tests on 54 crystals with direct gaps over 1.2 eV, it missed the refractive index measured below the gap by 3% on average, while Abbe numbers were about a quarter too high, and absorption near the edge was often only half the measured."}, "notes": ["If p, d or f levels of Ir form a band edge, spin–orbit coupling mixes them, which can brighten a weak or forbidden transition, though not one that parity forbids.", "If this gap lies between the filled and the empty d levels of Ir, excitations within that shell can absorb light far below it.", "The onsets share the error of HSE06's gap. In our tests on nine compounds of Pd, Pt or Ir without moments, none an oxide, fluoride or chloride, HSE06 missed the measured gap by 0.3 eV on average, either way.", "The remaining notes are on the crystal's structure and ground state.", "The gap in r²SCAN is typically 20 to 30% too narrow, by our tests.", "With spin–orbit coupling a gap in r²SCAN is usually too narrow, so it needn't be nearer the real one than the gap without."], "caution": "Some of these results are doubtful; see the notes after them.", "structure": {"cell": {"a": 8.301}, "sites": [["Rb", "8c", 0.25, 0.25, 0.25], ["Na", "4a", 0, 0, 0], ["Ir", "4b", 0.5, 0.5, 0.5], ["H", "24e", 0.2964, 0, 0]], "relaxed_in": "r²SCAN", "starting_structure": "a calculated one from the Alexandria database"}, "values": {"refractive_index_at_long_wavelengths": 1.84, "electronic_permittivity": 3.4, "refractive_index_at_589_nm": 1.89, "abbe_number": 25, "onset_of_direct_absorption_at_1_per_μm_eV": 4.66, "onset_above_band_gap_eV": 1.09, "onset_of_direct_absorption_at_10_per_μm_eV": 4.87, "direct_absorption_at_589_nm_per_μm": 0, "efficiency_of_an_ideal_solar_cell_0.5_μm_thick_by_direct_absorption_percent": 0.0}, "ground_state": {"method": "r²SCAN", "program": "dft", "energy_above_hull_meV_per_atom": 26, "magnetic_order": "none"}, "notes_on_the_results": {"notes": ["Every transition is moved up by 0.94 eV, which makes the least direct gap 3.61 eV, as in HSE06. The band gap in HSE06 is 3.56 eV, and without phonons nothing is absorbed between the two.", "The transition across r²SCAN's least direct gap, at X, is forbidden or nearly so: its Kane energy 2|p|²/m is under 0.01 eV. The first transition at that point whose mean Kane energy is 1 eV or more lies 1.07 eV higher.", "Direct absorption that is under 1 per μm, but can still matter in a thick piece, begins at the least direct gap of 3.61 eV.", "Up to 11 eV, the mean ε₂, smoothed by 0.1 eV, has peaks of 4.6 at 5.7 eV, 4.7 at 6.7 eV, 5.0 at 7.5 eV and 3.2 at 10.5 eV.", "Spin–orbit coupling, which is left out, narrows the least direct gap by 0.35 eV, and may move the onsets by as much. A solar cell's efficiency could be far from this one."]}, "run_times": {"this_property": ["HSE06 single point (10 atoms, 4×4×4 k-mesh): 7 s on 16 vCPUs (Intel Xeon).", "r²SCAN single point with independent-particle optics (10 atoms, 5×5×5 k-mesh, 61 bands, k·p interpolation between the k-points): 35 s on 4 vCPUs (Intel Xeon).", "r²SCAN single point with independent-particle optics (10 atoms, 5×5×5 k-mesh, 1 k-point for the optics, 22 empty bands): 8 s on 4 vCPUs (Intel Xeon).", "Together these used 4.7 vCPU-minutes."]}}